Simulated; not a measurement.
{"molecule": "CrOBr", "what": "How bromooxochromium ionises, takes up an electron and breaks into ions, in the gas", "formula": "BrCrO", "about": "Each species is calculated as one molecule in vacuum, in its lowest form found. Molecules are chosen to fill series, and some have never been made.", "series": ["The ions of MOBr, in the gas", "The ions of Cr(O)X, in the gas", "The ions of CrOₙBr, in the gas", "The ions of CrOBrₙ, in the gas", "Ions by the loss of O from MOBr, in the gas", "Ions by the loss of O from Cr(O)X, in the gas", "Ions by the loss of O from CrOBrₙ, in the gas", "Ions by the loss of Br from MOBr, in the gas", "Ions by the loss of X from Cr(O)X, in the gas", "Ions by the loss of Br from CrOₙBr, in the gas", "Ions by the loss of Br from CrOBrₙ, in the gas"], "method": {"program": "PySCF 2.15.1, with density fitting. Our own code converges most of its orbitals, by direct minimisation, moves the atoms, and does some of its sums in a faster order.", "structures": "Relaxed in ωB97X-D3(BJ) and def2-TZVP (def2-SVP on C and H past 12 atoms), with core potentials beyond Kr, and with diffuse s and p functions for an anion. Differences of its forces gave the harmonic vibrations. Hirshfeld's charges and spins rest on spherical, spin-restricted Hartree–Fock atoms in their ground configurations, with fractional fillings.", "search": "A neutral's shapes, conformers and spins were searched with the learned potential OrbMol-v2, and then with DFT. Each ion was relaxed in its likely spins, first in def2-SVP, from the neutral's structure, from forms that the potential proposed and, with up to 8 atoms, from stretched and bent ones. It's the lowest form that any start reached, even if its bonds changed. Other isomers weren't searched for, and may lie lower.", "energies": "Differences of single points on those structures, with all electrons and scalar relativity (X2C), in x2c-TZVPPall with diffuse s, p and d functions (on H, x2c-TZVPall with a diffuse s). Each electronic state is the lowest found in ωB97X-D3(BJ), and the other methods start from it. Open shells are unrestricted, and so is a singlet where that was found to lower it. The main method is ωB97M-V, whose VV10 term is added after convergence, and B2GP-PLYP is a double hybrid. Each species has the spin that is lowest in ωB97M-V, unless all three other functionals put another lower. PBE0, and r²SCAN more so, tend to spread a hole or an extra electron too widely, which makes such ions too stable. An anion counts only if it holds its electron, in ωB97M-V and at its own structure, since the energy of one that doesn't depends on the basis.", "CCSD(T)": "On BHandHLYP's determinant of the same state, in x2c-QZVPPall with diffuse s to f functions (on H, x2c-TZVPPall with diffuse s and p). The empty orbitals are cut to the natural ones with fillings over about 10⁻⁴, and MP2 adds the rest. The valence is correlated, with the outer core of groups 1 to 12 and the filled d shell of groups 13 and 14. It isn't extrapolated to a complete basis.", "shared_terms": "Every method's value includes the same spin–orbit shift, from two-component X2C with Boettger's screening, in a split-valence basis, with 30% exact and 70% non-collinear Slater exchange, whose spin part is scaled where a transition metal's spin would otherwise change. In tests that scaling itself lowered a state by up to 0.14 eV (2% of an ionisation energy), and which states had it isn't recorded. The shift can also miss much of a degenerate level's lowering, which matters most in small radicals of heavy metals. Adiabatic values and thresholds are for 0 K, with the same unscaled zero-point energies. Vertical ones have none. An affinity is positive where the anion lies below the neutral.", "neutrals_whose_search_was_refined_in_PBE0-D3(BJ)_in_dft": ["CrBr", "CrO"]}, "checks_against_measurements": ["On 24 measured vertical ionisation energies of transition metals' compounds (d⁰ and d¹⁰ halides and oxides, metallocenes and two carbonyls), ωB97M-V is off by a mean of 0.22 eV (2.3%), which passes the limit of 5% that was set beforehand, as do its trends. It had no case like this one, so this counts as unchecked.", "On 23 measured adiabatic ionisation energies of transition metals' compounds (small oxides, carbonyls, Cp compounds and three monofluorides), ωB97M-V is off by a mean of 0.22 eV (2.9%), which passes the limit of 5% that was set beforehand, as do its trends. It had no case like this one, so this counts as unchecked.", "On 36 measured adiabatic electron affinities of transition metals' compounds (mostly oxides and carbonyls, with only two halides), ωB97M-V is off by a mean of 0.20 eV (9.8%), which passes the limit of 12% that was set beforehand, as do its trends. It had no case like this one, so this counts as unchecked.", "On 14 measured vertical detachment energies (two thirds of them of metal halides' closed-shell anions), ωB97M-V is off by a mean of 0.13 eV (2.7%), but that is too few to judge. It gave no value for 1 more. Its mean signed error is -2.0%, and its largest is 0.22 eV. Its differences between related molecules are 17% off, and 5 of the 5 that are clearly not zero have the right sign. The other methods' mean errors are PBE0-D3(BJ) 11.1% on 14, r²SCAN-D4 15.0% on 14, B2GP-PLYP-D3(BJ) 5.4% on 14, CCSD(T) 1.2% on 14.", "On 16 measured thresholds of dissociative ionisation (of halomethanes, three hydrides and three carbonyls), ωB97M-V is off by a mean of 0.25 eV (2.1%), which passes the limit of 3% that was set beforehand, as do its trends. It had no case like this one, so this counts as unchecked.", "Vertical affinities and the other thresholds have no check of their own."], "check_of_the_search": "120 of these molecules, of up to 25 atoms, were drawn at random and calculated again from other starts, with twice the search. Of 63 main-group ones, 59 kept their ionisation energies and adiabatic affinity within 0.05 eV (about 0.5% of an ionisation energy), and in 1 a value changed by over 0.2 eV or only one search found the ion. Of 57 with a transition metal, 54 kept their ionisation energies and adiabatic affinity within 0.05 eV (about 0.5% of an ionisation energy), and in none a value changed by over 0.2 eV or only one search found the ion.", "check_in_a_second_code": "Psi4 1.11 repeated ωB97M-V's single points for 56 small molecules drawn at random, from its own first guess and with no search for the electronic state. Of 99 adiabatic ionisation energies and affinities, 88 agree within 0.02 eV (about 0.2% of an ionisation energy, or 1% of an affinity), and 9 differ by over 0.1 eV. In 8 of those Psi4's total energies are the higher, as they would be if it stopped in a higher state. The median difference is 0.3 meV. ", "doubts": ["Some of these results are doubtful; see the notes after them."], "ionisation": {"vertical_ionisation_energy": {"eV": {"ωB97M-V": 9.42, "PBE0-D3(BJ)": 9.31, "r²SCAN-D4": 9.13, "B2GP-PLYP-D3(BJ)": 9.66, "CCSD(T)": 9.28}, "agreement": "They agree on its sign, and span 0.53 eV (6% of ωB97M-V's).", "of_which_eV": {"spin–orbit": -0.01}}, "adiabatic_ionisation_energy": {"eV": {"ωB97M-V": 9.19, "PBE0-D3(BJ)": 9.14, "r²SCAN-D4": 9.01, "B2GP-PLYP-D3(BJ)": 8.92, "CCSD(T)": 9.03}, "agreement": "They agree on its sign, and span 0.27 eV (3% of ωB97M-V's).", "of_which_eV": {"zero-point": 0.02, "spin–orbit": -0.01}}, "the_ion's_relaxation_from_the_neutral's_structure_in_ωB97M-V_eV": -0.25, "the_orbital_that_is_emptied_in_ωB97M-V": {"percent_on": {"Cr 3d": 41, "O 2p": 30, "Cr 4s": 21, "beyond the free atoms' filled and partly filled shells": 6}, "rms_radius_Å": 1.4, "without_that_electron_it_is_a": "triplet"}}, "attachment": {"vertical_electron_affinity": {"eV": {"ωB97M-V": 1.8, "PBE0-D3(BJ)": 1.79, "r²SCAN-D4": 1.71, "B2GP-PLYP-D3(BJ)": 2.06, "CCSD(T)": 1.66}, "agreement": "They agree on its sign, and span 0.40 eV (22% of ωB97M-V's).", "of_which_eV": {"spin–orbit": 0.0}}, "adiabatic_electron_affinity": {"eV": {"ωB97M-V": 2.04, "PBE0-D3(BJ)": 2.01, "r²SCAN-D4": 1.92, "B2GP-PLYP-D3(BJ)": 2.28, "CCSD(T)": 1.9}, "agreement": "They agree on its sign, and span 0.38 eV (19% of ωB97M-V's).", "of_which_eV": {"zero-point": 0.02, "spin–orbit": 0.0}}, "anion's_vertical_detachment_energy": {"eV": {"ωB97M-V": 2.27, "PBE0-D3(BJ)": 2.23, "r²SCAN-D4": 2.13, "B2GP-PLYP-D3(BJ)": 2.27, "CCSD(T)": 2.21}, "agreement": "They agree on its sign, and span 0.14 eV (6% of ωB97M-V's).", "of_which_eV": {"spin–orbit": 0.0}}, "the_ion's_relaxation_from_the_neutral's_structure_in_ωB97M-V_eV": -0.23, "the_extra_electron's_orbital_in_the_relaxed_anion_in_ωB97M-V": {"percent_on": {"Cr 3d": 44, "O 2p": 42, "beyond the free atoms' filled and partly filled shells": 10}, "rms_radius_Å": 1.5, "without_that_electron_it_is_a": "quartet"}}, "breaking": {"a_threshold_is": "The least energy that an electron has to bring, for two parts at rest in their lowest forms. An ion can appear later than that, since no barrier or rate of breaking is calculated, and attachment happens only at the molecule's resonances, which aren't calculated either. A negative threshold means that the step gives out energy. To break a bond into neutrals or an ion pair, an electron usually has to excite the molecule first, which can take several eV more than the energy given. Only the breaks that are listed were calculated, and another, such as one within a ligand or the loss of H2 or HX, may need less.", "breaks": [{"parts": [{"species": "CrBr", "name": "chromium monobromide", "spins": {"CrBr": "sextet", "CrBr⁺": "quintet", "CrBr⁻": "septet"}, "in_ωB97M-V_eV": {"adiabatic ionisation energy": 8.16, "adiabatic electron affinity": 1.15}}, {"species": "O", "name": "oxygen atom", "spins": {"O": "triplet", "O⁺": "quartet", "O⁻": "doublet"}, "in_ωB97M-V_eV": {"adiabatic ionisation energy": 13.79, "adiabatic electron affinity": 1.47}}], "thresholds": [{"bond dissociation energy at 0 K": "CrOBr → CrBr + O", "eV": {"ωB97M-V": 4.58, "PBE0-D3(BJ)": 4.57, "r²SCAN-D4": 5.19, "B2GP-PLYP-D3(BJ)": 4.45, "CCSD(T)": 5.13}, "agreement": "They agree on its sign, and span 0.74 eV (16% of ωB97M-V's).", "of_which_eV": {"zero-point": -0.07, "spin–orbit": 0.0}}, {"dissociative ionisation": "e⁻ + CrOBr → CrBr⁺ + O + 2 e⁻", "eV": {"ωB97M-V": 12.74, "PBE0-D3(BJ)": 12.85, "r²SCAN-D4": 13.45, "B2GP-PLYP-D3(BJ)": 12.68, "CCSD(T)": 13.31}, "agreement": "They agree on its sign, and span 0.77 eV (6% of ωB97M-V's).", "of_which_eV": {"zero-point": -0.07, "spin–orbit": -0.09}, "dissociation_energy_of_CrOBr⁺_into_these_in_ωB97M-V_eV": 3.55}, {"dissociative ionisation": "e⁻ + CrOBr → CrBr + O⁺ + 2 e⁻", "eV": {"ωB97M-V": 18.37, "PBE0-D3(BJ)": 18.39, "r²SCAN-D4": 18.88, "B2GP-PLYP-D3(BJ)": 18.1, "CCSD(T)": 18.64}, "agreement": "They agree on its sign, and span 0.78 eV (4% of ωB97M-V's).", "of_which_eV": {"zero-point": -0.07, "spin–orbit": 0.0}, "dissociation_energy_of_CrOBr⁺_into_these_in_ωB97M-V_eV": 9.18}, {"dissociative attachment": "e⁻ + CrOBr → CrBr⁻ + O", "eV": {"ωB97M-V": 3.43, "PBE0-D3(BJ)": 3.32, "r²SCAN-D4": 3.89, "B2GP-PLYP-D3(BJ)": 3.3, "CCSD(T)": 3.89}, "agreement": "They agree on its sign, and span 0.59 eV (17% of ωB97M-V's).", "of_which_eV": {"zero-point": -0.08, "spin–orbit": 0.0}, "dissociation_energy_of_CrOBr⁻_into_these_in_ωB97M-V_eV": 5.47}, {"dissociative attachment": "e⁻ + CrOBr → CrBr + O⁻", "eV": {"ωB97M-V": 3.11, "PBE0-D3(BJ)": 3.2, "r²SCAN-D4": 3.7, "B2GP-PLYP-D3(BJ)": 3.08, "CCSD(T)": 3.74}, "agreement": "They agree on its sign, and span 0.66 eV (21% of ωB97M-V's).", "of_which_eV": {"zero-point": -0.07, "spin–orbit": 0.0}, "dissociation_energy_of_CrOBr⁻_into_these_in_ωB97M-V_eV": 5.15}, {"ion pair": "e⁻ + CrOBr → CrBr⁺ + O⁻ + e⁻", "eV": {"ωB97M-V": 11.27, "PBE0-D3(BJ)": 11.48, "r²SCAN-D4": 11.96, "B2GP-PLYP-D3(BJ)": 11.31, "CCSD(T)": 11.92}, "agreement": "They agree on its sign, and span 0.69 eV (6% of ωB97M-V's).", "of_which_eV": {"zero-point": -0.07, "spin–orbit": -0.09}}]}, {"parts": [{"species": "CrO", "name": "chromium monoxide", "spins": {"CrO": "quintet", "CrO⁺": "quartet", "CrO⁻": "sextet"}, "in_ωB97M-V_eV": {"adiabatic ionisation energy": 8.01, "adiabatic electron affinity": 1.17}}, {"species": "Br", "name": "bromine atom", "spins": {"Br": "doublet", "Br⁺": "triplet", "Br⁻": "singlet"}, "in_ωB97M-V_eV": {"adiabatic ionisation energy": 11.71, "adiabatic electron affinity": 3.23}}], "thresholds": [{"bond dissociation energy at 0 K": "CrOBr → CrO + Br", "eV": {"ωB97M-V": 3.65, "PBE0-D3(BJ)": 3.65, "r²SCAN-D4": 3.8, "B2GP-PLYP-D3(BJ)": 3.82, "CCSD(T)": 3.86}, "agreement": "They agree on its sign, and span 0.21 eV (6% of ωB97M-V's).", "of_which_eV": {"zero-point": -0.03, "spin–orbit": -0.16}}, {"dissociative ionisation": "e⁻ + CrOBr → CrO⁺ + Br + 2 e⁻", "eV": {"ωB97M-V": 11.66, "PBE0-D3(BJ)": 11.88, "r²SCAN-D4": 12.22, "B2GP-PLYP-D3(BJ)": 12.04, "CCSD(T)": 11.98}, "agreement": "They agree on its sign, and span 0.56 eV (5% of ωB97M-V's).", "of_which_eV": {"zero-point": -0.03, "spin–orbit": -0.15}, "dissociation_energy_of_CrOBr⁺_into_these_in_ωB97M-V_eV": 2.47}, {"dissociative ionisation": "e⁻ + CrOBr → CrO + Br⁺ + 2 e⁻", "eV": {"ωB97M-V": 15.36, "PBE0-D3(BJ)": 15.4, "r²SCAN-D4": 15.61, "B2GP-PLYP-D3(BJ)": 15.49, "CCSD(T)": 15.54}, "agreement": "They agree on its sign, and span 0.25 eV (2% of ωB97M-V's).", "of_which_eV": {"zero-point": -0.03, "spin–orbit": -0.21}, "dissociation_energy_of_CrOBr⁺_into_these_in_ωB97M-V_eV": 6.17}, {"dissociative attachment": "e⁻ + CrOBr → CrO⁻ + Br", "eV": {"ωB97M-V": 2.48, "PBE0-D3(BJ)": 2.49, "r²SCAN-D4": 2.54, "B2GP-PLYP-D3(BJ)": 2.34, "CCSD(T)": 2.71}, "agreement": "They agree on its sign, and span 0.37 eV (15% of ωB97M-V's).", "of_which_eV": {"zero-point": -0.04, "spin–orbit": -0.15}, "dissociation_energy_of_CrOBr⁻_into_these_in_ωB97M-V_eV": 4.52}, {"dissociative attachment": "e⁻ + CrOBr → CrO + Br⁻", "eV": {"ωB97M-V": 0.42, "PBE0-D3(BJ)": 0.39, "r²SCAN-D4": 0.47, "B2GP-PLYP-D3(BJ)": 0.58, "CCSD(T)": 0.6}, "agreement": "They agree on its sign, and span 0.21 eV (50% of ωB97M-V's).", "of_which_eV": {"zero-point": -0.03, "spin–orbit": -0.01}, "dissociation_energy_of_CrOBr⁻_into_these_in_ωB97M-V_eV": 2.45}, {"ion pair": "e⁻ + CrOBr → CrO⁺ + Br⁻ + e⁻", "eV": {"ωB97M-V": 8.43, "PBE0-D3(BJ)": 8.62, "r²SCAN-D4": 8.89, "B2GP-PLYP-D3(BJ)": 8.81, "CCSD(T)": 8.72}, "agreement": "They agree on its sign, and span 0.46 eV (5% of ωB97M-V's).", "of_which_eV": {"zero-point": -0.03, "spin–orbit": 0.0}}]}], "notes": ["In ωB97M-V the lowest dissociative ionisation here is e⁻ + CrOBr → CrO⁺ + Br + 2 e⁻, at 11.66 eV. It's the lowest in the other methods too.", "In ωB97M-V the lowest dissociative attachment here is e⁻ + CrOBr → CrO + Br⁻, at 0.42 eV. It's the lowest in the other methods too."]}, "structures": [{"species": "CrOBr", "spin": "quartet", "⟨S²⟩_in_ωB97M-V": 3.87, "spins_relaxed": ["doublet", "quartet"], "starts_relaxed": {"by the learned potential": 14, "by DFT": 10}, "in_ωB97X-D3(BJ)": {"parts": [{"part": "Cr", "count": 1, "Hirshfeld_charge_e": 0.62, "Hirshfeld_spin": 3.18}, {"part": "O", "count": 1, "distances_Å": {"Cr–O": 1.571}, "Hirshfeld_charge_e": -0.37, "Hirshfeld_spin": -0.2}, {"part": "Br", "count": 1, "distances_Å": {"Cr–Br": 2.313}, "Hirshfeld_charge_e": -0.26, "Hirshfeld_spin": 0.02}], "angles_degrees": {"Br–Cr–O": [138]}, "zero_point_energy_eV": 0.091, "harmonic_wavenumbers_cm⁻¹": "126 328 1016", "atoms_Å": "Cr 0.000 0.000 0.000; O -0.523 -1.481 -0.051; Br 1.763 1.165 0.940"}}, {"species": "CrOBr⁺", "spin": "triplet", "⟨S²⟩_in_ωB97M-V": 2.1, "spins_relaxed": ["singlet", "triplet", "quintet"], "electronic_energies_of_other_low_spins_over_this_one_eV": {"singlet": {"ωB97M-V": 0.5, "PBE0-D3(BJ)": 0.45, "r²SCAN-D4": 0.27, "B2GP-PLYP-D3(BJ)": -0.43, "note": "This is a mixture of spins (⟨S²⟩ is 1.00 in ωB97M-V), so the pure singlet's gap may differ much. It's probably about twice as large."}}, "starts_relaxed": {"by the learned potential": 44, "by DFT": 17}, "in_ωB97X-D3(BJ)": {"parts": [{"part": "Cr", "count": 1, "Hirshfeld_charge_e": 1.06, "Hirshfeld_spin": 2.27}, {"part": "O", "count": 1, "distances_Å": {"Cr–O": 1.5}, "Hirshfeld_charge_e": -0.11, "Hirshfeld_spin": -0.32}, {"part": "Br", "count": 1, "distances_Å": {"Cr–Br": 2.21}, "Hirshfeld_charge_e": 0.05, "Hirshfeld_spin": 0.05}], "angles_degrees": {"Br–Cr–O": [124]}, "zero_point_energy_eV": 0.108, "harmonic_wavenumbers_cm⁻¹": "159 408 1167", "atoms_Å": "Cr 0.000 0.000 0.000; O -0.276 -1.473 0.072; Br 1.778 0.981 0.871"}}, {"species": "CrOBr⁻", "spin": "quintet", "⟨S²⟩_in_ωB97M-V": 6.08, "spins_relaxed": ["singlet", "triplet", "quintet"], "starts_relaxed": {"by the learned potential": 60, "by DFT": 18}, "in_ωB97X-D3(BJ)": {"parts": [{"part": "Cr", "count": 1, "Hirshfeld_charge_e": 0.12, "Hirshfeld_spin": 3.98}, {"part": "O", "count": 1, "distances_Å": {"Cr–O": 1.652}, "Hirshfeld_charge_e": -0.63, "Hirshfeld_spin": -0.06}, {"part": "Br", "count": 1, "distances_Å": {"Cr–Br": 2.462}, "Hirshfeld_charge_e": -0.49, "Hirshfeld_spin": 0.08}], "angles_degrees": {"Br–Cr–O": [141]}, "zero_point_energy_eV": 0.076, "harmonic_wavenumbers_cm⁻¹": "104 250 871", "atoms_Å": "Cr 0.000 0.000 0.000; O 1.065 -1.153 -0.517; Br -1.096 2.075 -0.745"}}], "notes_on_the_results": {"doubts": ["ωB97M-V is 0.65 eV from CCSD(T) for e⁻ + CrOBr → CrBr⁺ + O⁻ + e⁻ (and over 0.35 eV for 4 more thresholds), so the main value is unsure.", "CCSD(T) is unsure, since its triples move it by 1.00 eV for e⁻ + CrOBr → CrBr + O⁺ + 2 e⁻ (and over 0.6 eV for 5 more thresholds).", "In the reference determinant of B2GP-PLYP-D3(BJ), CrOBr is a mixture of spins (⟨S²⟩ is 4.23, against 3.75 for a pure quartet), which makes B2GP-PLYP-D3(BJ) less sure.", "The methods disagree on the spin of CrOBr⁺: the singlet is lower in B2GP-PLYP-D3(BJ), by up to 0.43 eV. The relaxed CrOBr⁺ is taken as the triplet in every method.", "In the reference determinant of CCSD(T), CrOBr⁺ is a mixture of spins (⟨S²⟩ is 2.26, against 2.00 for a pure triplet), which makes CCSD(T) and B2GP-PLYP-D3(BJ) less sure.", "In r²SCAN-D4, CrBr⁺ slid away from the electronic state that it started in.", "The quintet of CrBr⁻ lies too close to its septet to be sure of its spin.", "In the reference determinant of B2GP-PLYP-D3(BJ), CrO is a mixture of spins (⟨S²⟩ is 6.56, against 6.00 for a pure quintet), which makes B2GP-PLYP-D3(BJ) less sure.", "In the reference determinant of CCSD(T), CrO⁺ is a mixture of spins (⟨S²⟩ is 4.21, against 3.75 for a pure quartet), which makes CCSD(T) and B2GP-PLYP-D3(BJ) less sure.", "The methods disagree on the spin of CrO⁻: the quartet is lower in ωB97M-V, by up to 0.02 eV. The relaxed CrO⁻ is taken as the sextet in every method.", "In ωB97M-V, CrOBr⁺ at the neutral's structure is a mixture of spins (⟨S²⟩ is 2.23, against 2.00 for a pure triplet), and no energy is corrected for that.", "In the reference determinant of CCSD(T), CrOBr at the anion's structure is a mixture of spins (⟨S²⟩ is 4.31, against 3.75 for a pure quartet), which makes CCSD(T) and B2GP-PLYP-D3(BJ) less sure."]}, "run_times": ["search over shapes, conformers and spins, with the learned potential OrbMol-v2 (3 atoms): 14 s on 4 vCPUs (AMD EPYC).", "ωB97X-D3(BJ) relaxations of a neutral species, with its vibrations, and its single points in four functionals and with spin–orbit coupling, and its ions at that structure, its Hartree–Fock orbitals and its dipole in small fields, in PySCF, 5 runs (1 to 3 atoms): 18 to 839 s each on 4 vCPUs (AMD EPYC).", "CCSD(T) in a quadruple-zeta basis, in PySCF, 9 runs (2 to 3 atoms): 55 to 324 s each on 8 vCPUs (AMD EPYC, Intel Xeon).", "search over the ions' shapes, conformers and spins, with the learned potential OrbMol-v2 (3 atoms): 36 s on 4 vCPUs (AMD EPYC).", "ωB97X-D3(BJ) relaxations of a cation, with its vibrations, and its single points in four functionals and with spin–orbit coupling, in PySCF, 5 runs (1 to 3 atoms): 7 to 636 s each on 4 vCPUs (AMD EPYC).", "ωB97X-D3(BJ) relaxations of an anion, with its vibrations, and its single points in four functionals and with spin–orbit coupling, in PySCF, 5 runs (1 to 3 atoms): 10 to 880 s each on 4 vCPUs (AMD EPYC).", "CCSD(T) in a quadruple-zeta basis, in PySCF, 9 runs (1 to 2 atoms): 5 to 129 s each on 4 vCPUs (AMD EPYC, Intel Xeon)."]}